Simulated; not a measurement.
{"subject": "Diffusion of one Si adatom on bare C54-TiSi₂(001)", "series": ["Adatoms on bare C54-TiSi₂(001), in which the adatom changes", "Si adatoms on bare faces of compounds and semiconductors, in which the substrate changes"], "substrate": "The cell has Ti₃₂Si₆₄ and one adatom, in 12.55 × 12.62 Å at 98°, and is 22.0 Å high. The slab was cut from the bulk crystal, with 4 atomic layers. The lowest 2 are held at the bulk's places. Its lattice constants are r²SCAN+rVV10's. This four-layer slab takes a slight (2×1) distortion, which is calculated and not a measured one. This clean face is only metastable. The clean slab was relaxed in each semilocal method, also from one random shake, which found nothing lower by over 0.02 eV.", "method": {"r²SCAN+rVV10": "Plane-wave PAW in the DFT code, with a cutoff of 450 eV (the middle of a smooth one), 3 × 3 k-points centred on Γ, Gaussian smearing of 0.15 eV extrapolated to zero, and a dipole correction. Sites and saddles were run without spin, unless a test of each found a lower magnetic state. Each site and saddle is converged to 0.03 eV/Å on DFT's own forces, and each saddle's DFT curvature along its path is negative or nearly zero, unless a doubt says otherwise. Forces had an SCF tolerance of 1e-6 eV an atom, which is looser than the default. Each energy had the default, and the program's search for lower electronic states.", "rev-vdW-DF2": "Converged in the same way in the same cell, with a cutoff of 420 eV. Its points began at r²SCAN+rVV10's, and it had no search of its own for other sites or paths.", "RPBE": "Converged in the same way in the same cell, with a cutoff of 420 eV. Its points began at r²SCAN+rVV10's, and it had no search of its own for other sites or paths.", "search": "The learned potential PET-MAD-S v1.6.0, corrected to this case's 71 r²SCAN+rVV10 points, proposed the structures. From 14 unlike places it found 6 sites and traced 7 paths between sites. Exchange with the surface's atoms isn't covered. Every energy here is DFT's, but which sites a saddle joins, and the stability of each point in other directions, rest on that corrected potential.", "left_out": "The energies have no zero-point or thermal part, and no spin–orbit coupling. The cell is neutral, and the surface has no defects but those named."}, "known_errors": ["Against 87 measured barriers on flat faces, mostly of metals, r²SCAN+rVV10's median error is 26% (0.08 eV), more often too high than too low, which misses our mark of 20%. Between cases that share an adatom or a substrate and differ by over 0.1 eV, it has the right order in 169 of 186 pairs, with a mean error of 47% of the mean difference. The measurements have errors too, and those of different laboratories sometimes differ severalfold. Only 9 of them aren't on metals (Ge(001), Si(001), TiO2(110), graphene), and there the median error is 31% (0.09 eV), or 26% in PBEsol.", "Against 26 measured adsorption energies of metal atoms, nearly all on metals, r²SCAN+rVV10's median error is 26% (0.53 eV; always guessing the measured median gives 15%), and it binds too strongly in 21. That misses our mark of 10%.", "A harder search from other starts, begun on another potential, was made for 19 random cases of this sort (4 slower ones, on the less symmetric faces above all, had not ended, and may do worse). It changed 1 of 18 barriers by over 0.03 eV (+0.12 eV), and 3 more had a value in only one of the searches. Rearranged structures are only met by chance, and it met one over 0.1 eV below the usual search's lowest in 4 of those cases. In one its lowest site was 0.1 eV (3%) lower.", "Thicker or wider slabs of this sort weren't tried with an adatom."], "meanings": "An adsorption energy is from the clean slab and the free atom, and is negative where the atom binds. A barrier for hopping is the highest saddle on the lowest route that was found from the adatom's lowest site to a copy of it, less that site's energy. A structure counts as rearranged, and not as a site, if an atom of the slab has left its place, or if the adatom lies over 2 Å below where it would touch the slab from above (by covalent radii).", "energies_eV": {"barrier for hopping, in the easiest direction": {"r²SCAN+rVV10": 1.089, "rev-vdW-DF2": 0.908, "RPBE": 0.968}, "barrier for hopping, in any other direction": {"r²SCAN+rVV10": 1.27, "rev-vdW-DF2": 0.909, "RPBE": 0.97}, "adsorption energy": {"r²SCAN+rVV10": -5.288, "rev-vdW-DF2": -5.011, "RPBE": -4.62}}, "agreement_between_methods": ["The barrier for hopping spans 0.181 eV among these 3 methods, or 18% of their mean size.", "The adsorption energy spans 0.668 eV among these 3 methods, or 13% of their mean size.", "They agree on the sign of each energy that more than one of them gives."], "rates_per_second": {"about": "At 25, 100, 250 and 400 °C, for crossing one copy of that saddle from the site that its barrier counts from, by transition-state theory with no tunnelling or recrossing. Every method takes r²SCAN+rVV10's prefactors, which treat the adatom alone, on a held slab, as a quantum harmonic oscillator. The prefactors haven't been checked against measurements, and an error of 0.1 eV in a barrier changes a rate 49-fold at 25 °C and 5.6-fold at 400 °C.", "hopping, in the easiest direction": {"prefactor": "5.9e12, 5.8e12, 5.7e12, 5.7e12 (from vibrations of 4.6, 9.2 and 10.0 THz at the site, and 7.4 and 10.2 THz across the saddle)", "r²SCAN+rVV10": "2.3e-6, 1.1e-2, 1.8e2, 4.0e4", "rev-vdW-DF2": "2.7e-3, 3.2e0, 1.0e4, 9.1e5", "RPBE": "2.6e-4, 4.9e-1, 2.7e3, 3.2e5", "fastest_over_slowest": "1.1e3, 2.8e2, 55, 23"}, "hopping, in any other direction": {"prefactor": "6.4e12, 6.3e12, 6.2e12, 6.1e12 (from vibrations of 4.6, 9.2 and 10.0 THz at the site, and 6.6 and 10.5 THz across the saddle)", "r²SCAN+rVV10": "2.2e-9, 4.4e-5, 3.6e0, 1.9e3", "rev-vdW-DF2": "2.8e-3, 3.3e0, 1.1e4, 9.6e5", "RPBE": "2.6e-4, 5.0e-1, 2.8e3, 3.4e5", "fastest_over_slowest": "1.3e6, 7.5e4, 3.0e3, 5.0e2"}}, "routes_in_r²SCAN+rVV10": {"barrier for hopping, in the easiest direction": "On the corrected potential the route has 4 moves, of 2.3, 2.3, 2.4 and 2.4 Å, and advances by (3.6, -3.1) Å.", "barrier for hopping, in any other direction": "On the corrected potential the route has 4 moves, of 2.3, 2.3, 2.4 and 2.4 Å, and advances by (-5.4, -6.2) Å."}, "sites_and_saddles_in_r²SCAN+rVV10": {"lowest site": {"nearest_neighbours_A": "1 Si at 2.29, 1 Si at 2.30, 1 Ti at 2.81, 1 Ti at 2.83", "height_over_the_clean_slab's_outermost_atom_A": 1.62, "most_displaced_atom_of_the_slab": "Si, by 0.27 Å", "adatom's_Bader_charge_e": -0.1, "adatom's_Hirshfeld_moment_muB": 0.0, "change_in_the_work_function_eV": 0.26, "atoms_around_the_adatom_A": "Si 0.00 0.00 0.00; Si -1.12 -1.10 -1.68; Si 1.18 1.14 -1.61; Ti -1.69 1.54 -1.63; Ti 1.68 -1.58 -1.63; Si -1.26 0.19 -3.78; Si 0.06 3.62 -1.70; Si 3.65 0.35 -1.63; Si 1.34 -0.28 -3.78; Si -3.60 -0.93 -1.69"}, "saddle of the hop in the easiest direction": {"energy_over_the_lowest_site_eV": 1.089, "nearest_neighbours_A": "1 Si at 2.25, 1 Ti at 2.52", "height_over_the_clean_slab's_outermost_atom_A": 1.75, "most_displaced_atom_of_the_slab": "Si, by 0.29 Å", "adatom's_Bader_charge_e": -0.06, "adatom's_Hirshfeld_moment_muB": 0.0, "change_in_the_work_function_eV": 0.18, "adatom's_rough_share_of_the_motion_along_the_path": 0.88, "atoms_around_the_adatom_A": "Si 0.00 0.00 0.00; Si -0.42 1.39 -1.72; Ti 0.52 -1.60 -1.88; Si 2.17 0.55 -1.71; Si -2.13 -0.82 -1.70; Si 0.09 -0.18 -3.92; Ti -3.12 1.60 -1.83; Ti 1.60 3.15 -1.83"}, "saddle of the hop in another direction": {"energy_over_the_lowest_site_eV": 1.27, "nearest_neighbours_A": "1 Si at 2.24, 1 Ti at 2.55", "height_over_the_clean_slab's_outermost_atom_A": 1.78, "most_displaced_atom_of_the_slab": "Si, by 0.30 Å", "adatom's_Bader_charge_e": -0.05, "adatom's_Hirshfeld_moment_muB": 0.0, "change_in_the_work_function_eV": 0.21, "adatom's_rough_share_of_the_motion_along_the_path": 0.86, "atoms_around_the_adatom_A": "Si 0.00 0.00 0.00; Si 0.40 -1.07 -1.93; Ti -0.59 1.63 -1.86; Si -2.18 -0.68 -1.74; Si 2.17 1.19 -1.69; Ti 3.08 -1.47 -1.82; Ti -1.39 -3.17 -1.81; Si -0.04 0.28 -3.97"}, "other site 1": {"energy_over_the_lowest_site_eV": 0.014, "nearest_neighbours_A": "2 Si at 2.30, 2 Ti at 2.84", "height_over_the_clean_slab's_outermost_atom_A": 1.67, "most_displaced_atom_of_the_slab": "Si, by 0.24 Å", "adatom's_Bader_charge_e": -0.1, "adatom's_Hirshfeld_moment_muB": 0.0, "change_in_the_work_function_eV": 0.26, "atoms_around_the_adatom_A": "Si 0.00 0.00 0.00; Si -1.55 0.30 -1.67; Si 1.55 -0.30 -1.67; Ti 0.46 2.24 -1.69; Ti -0.46 -2.24 -1.69; Si 3.25 1.63 -1.76; Si -3.25 -1.63 -1.76; Si -0.94 -0.99 -3.83; Si 0.94 0.99 -3.83; Si -2.41 2.84 -1.75; Si 2.41 -2.84 -1.75"}}, "clean_surface": {"work_function_eV": {"r²SCAN+rVV10": 3.84, "rev-vdW-DF2": 4.03, "RPBE": 3.66}, "top_layer's_d_band_centre_from_the_Fermi_level_eV": {"r²SCAN+rVV10": {"Ti": 1.0}}}, "free_atom": {"moment_muB": {"r²SCAN+rVV10": 2.0, "rev-vdW-DF2": 2.0, "RPBE": 2.0}}, "run_times": ["r²SCAN+rVV10 relaxation of a clean slab (96 atoms): 609 s on 16 vCPUs (AMD EPYC).", "search for sites and paths on the learned potential PET-MAD-S v1.6.0 (97 atoms): 1,077 s on 8 vCPUs (AMD EPYC).", "r²SCAN+rVV10 single points that steer the search in the DFT code, 9 runs (97 atoms): 37 to 147 s each on 16 vCPUs (AMD EPYC).", "search for sites and paths on the learned potential PET-MAD-S v1.6.0, corrected to the DFT points so far, 8 runs (97 atoms): 219 to 639 s each on 8 vCPUs (AMD EPYC, Intel Xeon).", "r²SCAN+rVV10 points that settle a minimum, and its search for lower states, in the DFT code, 2 runs (97 atoms): 634 to 715 s each on 16 vCPUs (AMD EPYC).", "r²SCAN+rVV10 points that settle a saddle, and its search for lower states, in the DFT code, 8 runs (97 atoms): 120 to 804 s each on 16 vCPUs (AMD EPYC).", "r²SCAN+rVV10 single point of a clean slab, with the search for lower states, in the DFT code (96 atoms): 622 s on 16 vCPUs (AMD EPYC).", "r²SCAN+rVV10 states of a free atom in the DFT code (1 atoms): 172 s on 8 vCPUs (AMD EPYC).", "r²SCAN+rVV10 single points for the adatom's vibrations in the DFT code, 3 runs (97 atoms): 210 to 283 s each on 16 vCPUs (AMD EPYC).", "rev-vdW-DF2 relaxation of a clean slab, 2 runs (96 atoms): 63 to 347 s each on 16 vCPUs (AMD EPYC).", "rev-vdW-DF2 single point of a clean slab, with the search for lower states, in the DFT code (96 atoms): 359 s on 16 vCPUs (AMD EPYC).", "rev-vdW-DF2 states of a free atom in the DFT code (1 atoms): 184 s on 8 vCPUs (AMD EPYC).", "rev-vdW-DF2 points that settle a minimum, and its search for lower states, in the DFT code, 2 runs (97 atoms): 330 to 481 s each on 16 vCPUs (AMD EPYC).", "rev-vdW-DF2 points that settle a saddle, and its search for lower states, in the DFT code, 2 runs (97 atoms): 390 to 557 s each on 16 vCPUs (AMD EPYC).", "RPBE relaxation of a clean slab, 2 runs (96 atoms): 68 to 355 s each on 16 vCPUs (AMD EPYC).", "RPBE single point of a clean slab, with the search for lower states, in the DFT code (96 atoms): 402 s on 16 vCPUs (AMD EPYC).", "RPBE states of a free atom in the DFT code (1 atoms): 31 s on 8 vCPUs (AMD EPYC).", "RPBE points that settle a minimum, and its search for lower states, in the DFT code, 2 runs (97 atoms): 353 to 356 s each on 16 vCPUs (AMD EPYC).", "RPBE points that settle a saddle, and its search for lower states, in the DFT code, 2 runs (97 atoms): 462 to 490 s each on 16 vCPUs (AMD EPYC)."]}